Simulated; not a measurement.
{"formula": "RbCoZnH6", "space_group": "P312", "property": "band gap", "method": {"name": "HSE06, without phonons or spin–orbit coupling, but for the values that name the coupling", "program": "dft", "known_error": "In our tests on eight compounds of Cr, Fe, Co or Ni without moments, HSE06's gap was always wider than the measured one, by 0.5 to 2.3 eV, about as much as it lay above plain r²SCAN's."}, "notes": ["If this gap lies between the filled and the empty d levels of Co, HSE06 may overstate it, since in pyrite it sets such levels over 1 eV farther apart than GW does (Zhang and Jiang, 2021, Front. Chem. 9, 747972).", "HSE06's band edges were sought on its k-mesh, at points where the ground state's bands lie at or near their edges, and where its own levels pointed to a narrower gap. So a place that symmetry doesn't fix is usually taken from those bands, and is only rough.", "Coordinates of k are in the reciprocal axes of the conventional cell."], "structure": {"cell": {"a": 4.454, "c": 5.958}, "sites": [["Rb", "1a", 0, 0, 0], ["Co", "1d", "1/3", "2/3", 0.5], ["Zn", "1f", "2/3", "1/3", 0.5], ["H", "6l", 0.0517, 0.4, 0.3439]], "relaxed_in": "r²SCAN", "starting_structure": "a calculated one from the Alexandria database"}, "values": {"band_gap_eV": 3.33, "gap_type": "indirect", "valence_top_at": "near k = (0, 0, 0.29)", "conduction_bottom_at": "near k = (0.33, 0.33, 0.38)", "least_direct_gap_eV": 4.01, "least_direct_gap_at": "Γ", "band_gap_with_spin_orbit_eV": 3.31}, "ground_state": {"method": "r²SCAN", "program": "dft", "energy_above_hull_meV_per_atom": 0, "band_gap_eV": 2.13, "magnetic_order": "none"}, "notes_on_the_results": {"notes": ["The gap with spin–orbit coupling is HSE06's, less the 0.02 eV that the coupling takes from the gap in r²SCAN on this structure."]}, "run_times": {"this_property": ["HSE06 single point with band energies (9 atoms, 81 k-points, bands at 5 k-points): 14 s on 16 vCPUs (Intel Xeon).", "r²SCAN+SOC single point with band energies (9 atoms, 81 k-points, with a search for the band edges over many further k-points): 17 s on 16 vCPUs (Intel Xeon).", "Together these used 8.3 vCPU-minutes.", "Of these, the runs added for a study of the band edges with spin–orbit coupling (methods run: r²SCAN+SOC) used 4.5 vCPU-minutes.", "A calculation may also rest on runs that weren't added for it."]}}